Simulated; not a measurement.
{"formula": "In2O3", "space_group": "Ia-3", "property": "point defect", "of": {"defect": "interstitial In"}, "method": {"name": "r²SCAN supercell at one k-point, searched from several starting structures in PBEsol, relaxed in VASP, given its energies by single points in our DFT code, corrected for its size, and set against HSE06's band edges, with VASP's changes of energy in a larger supercell of 160 atoms", "program": "VASP 6.6.1 for the supercells' structures, with our DFT code for their energies, our DFT code for the band edges and the permittivity, and pydefect 0.10.1 for the correction", "known_error": "This sort of defect wasn't checked systematically, but donors' levels deeper than 0.1 eV were 0.4 eV from measured ones on average, and anion vacancies' 0.6 eV; formation energies were 0.5 eV off for Schottky and Frenkel pairs, nearly all in halides, and a like calculation of neutral oxygen vacancies was 0.8 eV off; those tests had no larger supercell. All those tests but the oxygen vacancies' had VASP's energies for the supercells, and not our DFT code's. The cells weren't relaxed again in our DFT code, which would usually change the energies only slightly."}, "notes": ["Charges from +3 to +1 were calculated, in a supercell of 80 atoms whose images lie 10.2 Å apart. There, at one mean-value k-point, away from Γ, VASP relaxed seven defect structures with PBEsol, and then, with r²SCAN, the best at each charge that the defect held. A relaxation stops, often at its first step in the second functional, once it is predicted to gain under 4 meV more in the first or 8 meV in the second, and that gain is counted. One that runs out of steps may have up to 50 meV left. The size correction (after Kumagai and Oba) uses a static permittivity of 10.5.", "The remaining notes are on the crystal's structure and ground state.", "The gap of an oxide of Zn, Cd, In or tetravalent Sn in r²SCAN is often half the real one."], "caution": "Some of these results are doubtful; see the notes after them.", "values": {"host_band_gap_eV": 2.6, "stable_charges": [3, 2, 1], "further_charges_may_be_stable": true, "transition_levels": [{"charges": "+3/+2", "above_valence_band_eV": 2.49, "below_conduction_band_eV": 0.1}, {"charges": "+2/+1", "above_valence_band_eV": null, "below_conduction_band_eV": null}], "formation_energy_with_fermi_level_at_valence_band_top_eV": {"+3": -4.16, "+2": -1.67, "+1": null}, "formation_energy_with_fermi_level_in_mid_gap_eV": -0.27, "growth_for_these_energies": {"favours_the_defect": "most", "chemical_potentials_from_elements_at_0_K_eV": {"In": -0.03}, "in_equilibrium_with": ["solid InO from Alexandria"]}, "opposite_growth": {"chemical_potentials_from_elements_at_0_K_eV": {"In": -2.98}, "in_equilibrium_with": ["O₂ gas at 1000 K and 1 bar"], "adds_to_formation_energy_eV": 2.95}, "unpaired_electrons": {"+3": 0, "+2": 1}}, "structure": {"cell": {"a": 10.158}, "sites": [["In", "8a", 0, 0, 0], ["In", "24d", 0.2839, 0, 0.25], ["O", "48e", 0.0954, 0.1402, 0.6321]], "relaxed_in": "r²SCAN", "starting_structure": "a measured one from the Crystallography Open Database"}, "ground_state": {"method": "r²SCAN", "program": "our DFT code", "energy_above_hull_meV_per_atom": 0, "magnetic_order": "none"}, "notes_on_the_results": {"notes": ["Aligned by the mean electrostatic potential, HSE06's valence-band top lies 0.72 eV below r²SCAN's, and its conduction-band bottom 0.21 eV above r²SCAN's, whose gap is 1.66 eV with the supercell's settings. Unless it is said below, a deep level stays put while those edges move, so its depth changes by that edge's shift.", "The formation energies and levels are from single points in our DFT code with r²SCAN, at the same k-point, on the structures that VASP relaxed: the perfect cell's and the defect's at charges of +3, +2 and +1. The elements' energies are our DFT code's too, as the chemical potentials are. The structures, the spins, the orbitals that decide which states count, the band masses and the changes in the larger supercell are VASP's. So are r²SCAN's own gap and band edges above.", "With r²SCAN, VASP also relaxed the states that are stable or nearly so in a larger supercell, of 160 atoms whose images lie 14.4 Å apart, and corrected them likewise. That changed their energies by −0.10 eV at +3, −0.11 eV at +2 and −0.15 eV at +1. The results include those changes, while the structures and any other state's energy are the first cell's. Counting from the valence-band top, the first cell alone gave (+3/+1) not settled; (+1/0) not settled.", "The level (+2/+1) isn't given: a further electron may well be held like the one before it, but this method can't show how deeply. It isn't known whether the defect can turn negative. At a charge of +2 the electron has a wide orbital made of the band's own states, so that electron's energy is counted from the conduction-band bottom, and moves with it from r²SCAN to HSE06.", "At a charge of +3, it has 6 O at 2.16 to 2.25 Å. At a charge of +2, with one unpaired electron, it has 6 O at 2.17 to 2.26 Å.", "From its element at 0 K, whatever else that would form, it costs 0.03 eV less.", "These further numbers aren't settled. By r²SCAN's own states, at +3, +2 and +1, (+2/+1) lies 0.12 eV inside the conduction band. A carrier in a wide orbital is counted from its band edge there, and moves with it from r²SCAN to HSE06. The energy of so spread an electron depends on the cell. At its one k-point, the perfect crystal's lowest empty level lies 0.92 eV above the conduction-band bottom.", "Whether a charge more negative than +1 is stable isn't known, since that turns on an energy that this method can't give.", "These numbers aren't settled, and are only for information. With the Fermi level at the valence-band top, the formation energy came out at 0.83 eV or less at a charge of +1 and 3.40 eV or less at 0. A bound isn't a run's energy, but that of the next charge with a weakly bound carrier added.", "O₂ is taken as no richer than at 1000 K and 1 bar, and all else is at 0 K. With the Fermi level less than 1.39 eV above the valence-band top its energy is below zero, so it would form until it had pushed the Fermi level back.", "The size correction reaches 2.3 eV in the first supercell, so the energy at a charge of +3 is less sure. Each charge's spin was chosen in PBEsol, at a k-point that splits degenerate levels, so a higher one may be the true one. Only its likeliest places were calculated, so a lower one may have been missed. Only the nearest neighbours are listed, so longer bonds may be left out. HSE06 often makes so wide a gap too narrow, by a few tenths of an eV or, in the widest, by over 2 eV, so levels may lie further from one edge or both than is given, and one just inside the true gap may be missed. The edges' error also passes into the formation energies of charged states, and of those with a shallow or localised carrier."]}, "run_times": {"this_property": ["Our DFT code, r²SCAN single point, 5 runs: from 7 s (40 atoms, 3×3×3 k-mesh) to 85 s (81 atoms, 1 k-point, spin-polarised, charged cell) on 4 vCPUs, summing to 3.2 min.", "Our DFT code, HSE06 single point with band energies (40 atoms, 3×3×3 k-mesh, bands at 4 k-points): 1.7 min on 32 vCPUs (AMD EPYC).", "Our DFT code, r²SCAN single point with band energies (40 atoms, 32 k-points, bands at 4 k-points): 18 s on 4 vCPUs (AMD EPYC).", "Our DFT code, r²SCAN DFPT Γ-point phonons, permittivity and Born charges with their ground state (40 atoms, 3×3×3 k-mesh, 3×3×3 k-mesh for the density and further k-points of its own for the field's response): 2.6 min on 16 vCPUs (AMD EPYC).", "pydefect, finite-size charge corrections, 14 runs: 1 to 3 s each on 4 vCPUs, summing to 29 s.", "Its runs, timed or not, include those on the perfect crystal, and any on an element, but not those behind its hull of competing phases."]}}